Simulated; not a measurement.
{"formula": "BaAu(HF2)F4", "space_group": "P-1", "property": "spin–orbit splittings at the band edges", "method": {"name": "r²SCAN with spin–orbit coupling", "program": "dft", "known_error": "In our tests on 11 semiconductors with no atom heavier than tellurium, r²SCAN's split-off energies were typically 5% under the measured ones (in Carrier and Wei, arXiv:cond-mat/0403409), while its gaps are usually too narrow, and its spin splittings have had only one test against measurement (Sakano et al., arXiv:1205.3005)."}, "notes": ["The bands, and so the gap, were made self-consistent with spin–orbit coupling, with no atom moved.", "The crystal has an inversion, which with time reversal keeps every level twofold, so no band's spins are split.", "Coordinates of k are in the reciprocal axes of the conventional cell.", "The remaining notes are on the crystal's structure and ground state.", "In our tests on compounds of Rh, Ir, Pd, Pt or Au with oxygen or a halogen, the gap in r²SCAN was typically 30 to 50% narrower than HSE06's, which may itself be too wide.", "With spin–orbit coupling a gap in r²SCAN is usually too narrow, so it needn't be nearer the real one than the gap without."], "structure": {"cell": {"a": 4.615, "b": 5.029, "c": 6.28, "alpha": 97.32, "beta": 110.77, "gamma": 90.72}, "sites": [["Ba", "1a", 0, 0, 0], ["Au", "1h", 0.5, 0.5, 0.5], ["H", "1e", 0.5, 0.5, 0], ["F", "2i", 0.144, 0.581, 0.2452], ["F", "2i", 0.2619, 0.1694, 0.469], ["F", "2i", 0.4835, 0.717, 0.9643]], "relaxed_in": "r²SCAN", "starting_structure": "a calculated one from the Alexandria database"}, "values": {"r²SCAN_gap_without_the_coupling_eV": 3.03, "r²SCAN_gap_with_the_coupling_eV": 2.91, "valence_top_at": "near k = (0.46, 0.5, −0.46)", "conduction_bottom_at": "Γ", "valence_spin_splitting_meV": 0, "valence_spin_splitting_coefficient_α_eV_Å": 0, "conduction_spin_splitting_meV": 0, "conduction_spin_splitting_coefficient_α_eV_Å": 0}, "ground_state": {"method": "r²SCAN", "program": "dft", "energy_above_hull_meV_per_atom": 11, "magnetic_order": "none"}, "notes_on_the_results": {"notes": ["Without the coupling, neither edge is a threefold level that lies clear of the other bands, so no split-off energy is given."]}, "run_times": {"this_property": ["r²SCAN+SOC single point with band energies (9 atoms, 75 k-points, with a search for the band edges over many further k-points): 14 s on 16 vCPUs (Intel Xeon)."]}}